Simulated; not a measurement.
{"formula": "AmZrO3", "space_group": "Pnma", "property": "effective masses", "method": {"name": "r²SCAN without spin–orbit coupling or phonons, as the bare bands' conductivity masses, averaged over each edge's carriers at 300 K", "program": "The DFT code and BoltzTraP2 26.3.1"}, "notes": ["A carrier's mass is the harmonic mean over directions.", "The distance to the next band is the least at one k-point, among the states within 0.1 eV of the edge.", "The moments are held in their order, which a real crystal may have lost at 300 K. Another order, even of nearly the same energy, can halve or double a heavy mass.", "In reality an actinide's 5f bands are much changed by spin–orbit coupling and by correlation, which are left out, so the figures for any edge that is made of them are only a rough guide.", "Coordinates of k are in the reciprocal axes of the conventional cell.", "The remaining notes are on the crystal's structure and ground state.", "Nearly all the compounds of Am from which the hull is built are copies of like elements' compounds, so a missing competing phase is likelier than usual.", "A partly filled 5f shell has several states in r²SCAN, and a calculation can end in one that is up to 0.1 eV per atom above the lowest, with another gap and another ranking of the magnetic orders. In our tests against measurement, r²SCAN bound trivalent americium too weakly, by about 0.8 eV for each Am atom, and tetravalent by 0.4. So it can make americium divalent where it really isn't.", "The ground state's moments on americium are the spins alone, without the orbital moments that spin–orbit coupling brings. In trivalent americium, the usual kind, the orbital moment cancels the spin, so americium may really have no moment.", "r²SCAN puts the filled 5f levels of americium too high and the empty ones too low, so the real gap may be much wider than r²SCAN's, as it was by 1.5 to 2 eV in our tests of three dioxides.", "The ground state's two gaps alone don't show whether spin–orbit coupling has inverted the bands.", "With spin–orbit coupling a gap in r²SCAN is usually too narrow, unless the bands are inverted, so it needn't be nearer the real one than the gap without.", "r²SCAN can choose the wrong magnetic order, or give one to a crystal that really has none."], "caution": "Some of these results are doubtful; see the notes after them.", "values": {"electron_mass_mₑ": 0.86, "electron_masses_by_direction_mₑ": {"along a": 0.68, "along c": 0.84, "along b": 1.2}, "electron_density_of_states_mass_mₑ": 1.1, "effective_density_of_conduction_states_at_300_K_per_cm3": 2.9e+19, "conduction_bottom_at": "Γ", "distance_to_the_next_conduction_band_of_its_spin_eV": 0.0, "hole_mass_mₑ": 12, "hole_masses_by_direction_mₑ": {"along c": 7.7, "along a": 15, "along b": 19}, "hole_density_of_states_mass_mₑ": 13, "effective_density_of_valence_states_at_300_K_per_cm3": 1.2e+21, "valence_top_at": "near k = (0.5, 0.4, 0)", "distance_to_the_next_valence_band_of_its_spin_eV": 0.0}, "structure": {"cell": {"a": 5.858, "b": 8.18, "c": 5.76}, "sites": [["Am", "4c", 0.0454, 0.25, 0.4855], ["Zr", "4a", 0, 0, 0], ["O", "4c", 0.4768, 0.25, 0.592], ["O", "8d", 0.2131, 0.5497, 0.712]], "relaxed_in": "r²SCAN", "starting_structure": "a guess, made by putting other elements into another crystal's structure, with its cell estimated from like compounds, by learned potentials and a fit to DFT's volumes"}, "ground_state": {"method": "r²SCAN", "program": "dft", "energy_above_hull_meV_per_atom": 0, "magnetic_order": "antiferromagnetic"}, "notes_on_the_results": {"notes": ["Spin–orbit coupling, which is left out, takes much of r²SCAN's gap, so the real masses may be far from these, and even several times lighter.", "The gap of these bands, 0.54 eV, is well under HSE06's, 1.46, so their edges may be other states than the real ones, or have other shapes."], "on_the_method": {"known_error": "We have no test on magnets or on bands as narrow as its holes', whose masses depend strongly on the functional, and whose real carriers often hop as small polarons."}}, "run_times": {"this_property": ["r²SCAN single point with band energies, 6 runs (20 atoms, 150 k-points, spin-polarised): from 62 s (bands at 1 k-point) to 3.1 min (bands at 320 k-points) on 16 vCPUs (AMD EPYC), summing to 12 min.", "BoltzTraP2, band interpolation and Boltzmann transport (20 atoms, 36 bands, 429 irreducible k-points): 9 s on 4 vCPUs (AMD EPYC).", "Together these used 3.2 vCPU-hours."]}}